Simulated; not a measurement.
{"formula": "Ge7Si25", "space_group": "P1", "property": "point defect", "of": {"defect": "Sb on Ge's site", "site": ["Ge", "1a", 0.9951, 0.9949, 0.2534]}, "method": {"name": "r²SCAN supercell at one k-point, searched from several starting structures in PBEsol, corrected for its size, and set against HSE06's band edges", "program": "VASP 6.6.1, with our DFT code for the band edges and the permittivity, and pydefect 0.10.1 for the correction", "known_error": "Twenty donors' levels were 0.15 eV from measured ones on average, but the seven deeper than 0.1 eV were 0.4 off and the worst 1.4; formation energies were 0.5 eV off for Schottky and Frenkel pairs, nearly all in halides, and a like calculation of neutral oxygen vacancies was 0.8 eV off."}, "notes": ["Only the nearest neighbours are listed, so longer bonds may be left out."], "caution": "Some of these results are doubtful; see the notes after them.", "values": {"host_band_gap_eV": 1.06, "stable_charges": [1, 0], "transition_levels": [{"charges": "+1/0", "above_valence_band_eV": 1.04, "below_conduction_band_eV": 0.03, "kind": "shallow donor"}], "formation_energy_with_fermi_level_at_valence_band_top_eV": {"+1": 0.17, "0": 1.21}, "formation_energy_with_fermi_level_in_mid_gap_eV": 0.7, "growth_for_these_energies": {"favours_the_defect": "most", "chemical_potentials_from_elements_at_0_K_eV": {"Sb": 0.0, "Ge": 0.0}, "in_equilibrium_with": ["the phases into which the crystal would decompose, in its place", "elemental Sb", "elemental Si"]}}, "structure": {"cell": {"a": 6.721, "b": 6.722, "c": 15.523, "alpha": 90, "beta": 90, "gamma": 70.53}, "sites": [["Ge", "1a", 0, 0, 0], ["Ge", "1a", 0.0003, 0.5004, 0.1248], ["Ge", "1a", 0.3725, 0.873, 0.7513], ["Ge", "1a", 0.3789, 0.8723, 0.2521], ["Ge", "1a", 0.8712, 0.3775, 0.2544], ["Ge", "1a", 0.8729, 0.3722, 0.751], ["Ge", "1a", 0.9951, 0.9949, 0.2534], ["Si", "1a", -0.0001, 0.4999, 0.3804], ["Si", "1a", -0.0005, 0.4994, 0.625], ["Si", "1a", -0.0003, 0.4998, 0.8767], ["Si", "1a", 0.3733, 0.3736, 0.3782], ["Si", "1a", 0.373, 0.3732, 0.6259], ["Si", "1a", 0.3732, 0.3735, 0.8771], ["Si", "1a", 0.3729, 0.8734, 0.5022], ["Si", "1a", 0.3786, 0.8727, 0.0012], ["Si", "1a", 0.3792, 0.3729, 0.1258], ["Si", "1a", 0.4953, 0.4953, 0.2525], ["Si", "1a", 0.4949, 0.4948, 0.7514], ["Si", "1a", 0.5003, 0.0002, 0.1249], ["Si", "1a", 0.4998, -0.0002, 0.3795], ["Si", "1a", 0.4995, -0.0004, 0.625], ["Si", "1a", 0.4999, -0.0003, 0.8775], ["Si", "1a", 0.5, 0.4998, 0.0009], ["Si", "1a", 0.4995, 0.4995, 0.5021], ["Si", "1a", 0.8705, 0.8768, 0.1257], ["Si", "1a", 0.8716, 0.3773, 0.9991], ["Si", "1a", 0.8722, 0.8719, 0.3808], ["Si", "1a", 0.8722, 0.8718, 0.8747], ["Si", "1a", 0.8733, 0.3726, 0.5026], ["Si", "1a", 0.8728, 0.8726, 0.6259], ["Si", "1a", 0.9948, 0.9947, 0.7506], ["Si", "1a", 0.9995, 0.9994, 0.503]], "relaxed_in": "r²SCAN", "starting_structure": "a calculated one from the Open Quantum Materials Database"}, "ground_state": {"method": "r²SCAN", "program": "our DFT code", "energy_above_hull_meV_per_atom": 6, "magnetic_order": "none"}, "notes_on_the_results": {"notes": ["Charges from +1 to −1 were calculated, in a supercell of 96 atoms whose images lie 11.0 Å apart. There, at one mean-value k-point, away from Γ, VASP relaxed ten defect structures with PBEsol, and then, with r²SCAN, the best at each charge that the defect held. A relaxation stops, often at its first step in the second functional, once it is predicted to gain under 4 meV more in the first or 8 meV in the second, and that gain is counted. One that runs out of steps may have up to 50 meV left. The size correction (after Kumagai and Oba) uses a static permittivity of 12.3. Of three sites it is on the one that is lowest at a charge of +1, by 0.01 and 0.04 eV in PBEsol. Its other charges were started only there, and on another site its levels may differ. Of the seven sites that Ge has, only three were calculated.", "Aligned by the mean electrostatic potential, HSE06's valence-band top lies 0.23 eV below r²SCAN's, and its conduction-band bottom 0.11 eV above r²SCAN's, whose gap is 0.72 eV with the supercell's settings. Unless it is said below, a deep level stays put while those edges move, so its depth changes by that edge's shift.", "The level (+1/0) is shallow: no deeper state of its electron was found by a search that began in PBEsol, and a hydrogen-like model with a calculated band mass of 0.3 free-electron masses binds it by roughly 0.027 eV.", "At a charge of +1, it has 2 Si at 2.56 Å and 2 Ge at 2.61 Å, where Ge had 2 Si at 2.39 Å and 2 Ge at 2.43 Å.", "These energies put the crystal 6 meV per atom above its competing phases of other formulas, which is within the functional's error, so it is taken as level with them, which narrows the chemical potentials' range or fixes them.", "At a charge of −1 the extra electrons spread widely from each of the search's usual starting structures that settled in PBEsol, whose conduction band lies too low. So four distorted starting structures were relaxed again at a k-point where that band lies 0.25 eV higher. None gave a settled structure with those electrons localised in the gap. A DX centre isn't ruled out.", "The remaining notes are on the crystal's structure and ground state.", "At its size, the gap in r²SCAN is typically 20 to 40% too narrow, by our tests, and can be under half the real one."]}, "run_times": {"this_property": ["Our DFT code, r²SCAN single point (32 atoms, 18 k-points): 12 s on 16 vCPUs (AMD EPYC).", "Our DFT code, HSE06 single point with band energies (32 atoms, 18 k-points, bands at 4 k-points): 5.1 min on 32 vCPUs (AMD EPYC).", "Our DFT code, r²SCAN single point with band energies (32 atoms, 40 k-points, bands at 4 k-points): 24 s on 16 vCPUs (AMD EPYC).", "Our DFT code, r²SCAN DFPT Γ-point phonons, permittivity and Born charges with their ground state (32 atoms, 32 k-points, 147-point k-mesh for the density and further k-points of its own for the field's response): 22 min on 16 vCPUs (AMD EPYC).", "pydefect, finite-size charge corrections, 9 runs: 2 to 4 s each on 4 vCPUs (AMD EPYC), summing to 27 s.", "Its runs, timed or not, include those on the perfect crystal, and any on an element, but not those behind its hull of competing phases."]}}